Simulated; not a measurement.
{"formula": "Ti4CN", "space_group": "P2_1/c", "property": "relaxed structure and formation energy", "method": {"name": "r²SCAN", "program": "dft", "known_error": "On alloys and other crystals with few anions or none in our tests, it missed measured formation enthalpies by 0.05 eV per atom and volumes by 1.5% on average. Its competing phases and elements may have used any of our builds. Put on one zero, their energies agreed within 0.13 meV per atom in nine of ten, but about one magnetic run in fifty ended in another state."}, "notes": ["A learned potential took the relaxation's first steps, and DFT finished it. No distortion of lower symmetry was looked for, except any that an order of spins or orbitals brings, so the crystal may be unstable against one.", "The hull is built from a list of measured and predicted phases of these elements, in the same method. Most of those were relaxed by a learned potential and then loosely by DFT, which in a few left the potential's cell as it was.", "In our tests the cohesive energies of 22 transition metals missed by 0.4 eV per atom on average, and a compound carries its elements' errors in proportion.", "The states at the Fermi level are averaged over about 0.1 eV.", "A label such as Ti1 counts that element's sites, in the structure's order.", "The formation energy is relative to ω-Ti (lower in r²SCAN than its usual form), graphite and N₂ molecules.", "Our list of phases has no other structure of this formula, so none was compared."], "values": {"formation_energy_eV_per_atom": -1.11, "energy_above_hull_meV_per_atom": 0, "cohesive_energy_eV_per_atom": 6.3, "band_gap_eV": 0.0, "states_at_fermi_level_per_eV_per_atom": 0.53, "unenhanced_sommerfeld_coefficient_mJ_per_K2_per_mol_of_atoms": 1.24, "density_g_per_cm3": 4.74, "volume_Å3_per_atom": 12.69, "magnetic_order": "none", "dimensions_of_bonding": 3, "is_polar": false, "nearest_neighbours_Å": {"Ti–N": 2.07, "Ti–C": 2.1}, "neighbours": {"Ti1": "1 N at 2.07 Å, 2 C at 2.10 and 2.11 Å and 11 Ti at 2.84 to 3.13 Å", "Ti2": "2 N at 2.08 and 2.09 Å, 1 C at 2.12 Å and 11 Ti at 2.84 to 3.13 Å", "C": "6 Ti (2 at 2.10, 2 at 2.11 and 2 at 2.12 Å) [CTi₆ octahedron, angles 84 to 96°]", "N": "6 Ti (2 at 2.07, 2 at 2.08 and 2 at 2.09 Å) [NTi₆ octahedron, angles 86 to 94°]"}, "lowest_mixture_of_other_formulas": [{"formula": "Ti6CN2", "space_group": "P4_2/mnm", "share_of_atoms": 0.75, "formation_energy_eV_per_atom": -1.229, "structure_is_from": "Alexandria"}, {"formula": "Ti3C2", "space_group": "Fddd", "share_of_atoms": 0.208, "formation_energy_eV_per_atom": -0.903, "structure_is_from": "Alexandria"}, {"formula": "Ti", "share_of_atoms": 0.042}], "energy_above_that_mixture_meV_per_atom": 0}, "structure": {"cell": {"a": 5.85, "b": 4.971, "c": 5.851, "beta": 116.53}, "sites": [["Ti", "4e", 0.1537, 0.2013, 0.3551], ["Ti", "4e", 0.3562, 0.7019, 0.6529], ["C", "2a", 0, 0, 0], ["N", "2d", 0.5, 0, 0.5]], "relaxed_in": "r²SCAN", "before_relaxation": {"source": "a calculated one from the Alexandria database", "space_group": "P2_1/c", "cell": {"a": 5.871, "b": 4.991, "c": 5.874, "beta": 116.55}, "sites": [["Ti", "4e", 0.1534, 0.2013, 0.3544], ["Ti", "4e", 0.3554, 0.702, 0.6528], ["C", "2a", 0, 0, 0], ["N", "2d", 0.5, 0, 0.5]]}}, "notes_on_the_results": {"notes": ["Through its 2 C and 1 N, Ti1 shares an edge with 1 Ti, and corners with 13 Ti (Ti–N/C–Ti 89 to 180°). Through its 1 C and 2 N, Ti2 shares an edge with 1 Ti, and corners with 13 Ti (Ti–N/C–Ti 89 to 180°).", "The relaxed crystal is itself among the listed phases, one from Alexandria.", "No lower state came from starting with parallel spins."]}, "run_times": {"relaxation_and_ground_state": ["The learned potential PET-MAD, first guess at the structure, which DFT may not use (12 atoms): 14 s on 4 vCPUs (Intel Xeon).", "r²SCAN single point, 5 runs (12 atoms): from 13 s (216 k-points, light settings) to 41 s (64 k-points, spin-polarised) on 4 vCPUs, summing to 2.4 min.", "r²SCAN relaxation (12 atoms, 240 k-points, 5 steps): 19 s on 4 vCPUs (AMD EPYC 9R45).", "r²SCAN single point with band energies (12 atoms, 288 k-points, bands at 438 k-points): 44 s on 4 vCPUs (Intel Xeon 6975P-C).", "Together these used 15 vCPU-minutes."]}}